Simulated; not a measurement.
{"title": "Os dissolved in Ti₅Si₃", "series": ["Guests in Ti₅Si₃, between the sites", "Guests in Ti₅Si₃, on the Si site", "Guests in Ti₅Si₃, on the Ti site", "Os in silicides, between the sites", "Os in silicides, on a metal's site", "Os in silicides, on a non-metal's site"], "method": "Plane-wave PAW DFT in our DFT code, in a neutral periodic cell of the ideal crystal, of fixed size, at 0 K, with no zero-point energy or spin–orbit coupling. The learned potential PET-OMat-S 1.0 proposed starting structures, and gives none of the values. r²SCAN relaxed them with quicker settings: a 2×2×2 k-mesh, a smearing of 0.2 eV, coarser grids, larger cores for a host's late metals, and plane waves that fade out around 390 eV. r²SCAN's energies are single points at those structures, on a 5×5×5 mesh (interpolated from a coarser one) with that cutoff at 570 eV and a search for lower electronic and magnetic states, and are extrapolated from a smearing of 0.1 eV to none. PBEsol, RPBE and optB86b-vdW gave single points on the coarse mesh, with spin only where r²SCAN has moments and with those structures stretched to each one's own lattice, and take r²SCAN's correction for the mesh.", "definitions": "A solution energy is that of putting one guest atom in the crystal, and is positive where that costs energy. The guest comes from hexagonal close-packed Os. A removed host atom goes to a reservoir at either of two limits. Each is where the host meets that pure element (hexagonal close-packed Ti; diamond-cubic Si) or, if that comes first, where the other element's vacancies cost nothing. Each method has its own limits, which are named as in r²SCAN. These are outer bounds, which ignore antisites, the host's other compounds and any that the guest would form. A relaxation volume is by how much the defect would swell the crystal at a fixed shape (which the bulk modulus also assumes), from the cell's pressure. The strain energy is roughly what that swelling would take off the solution energy, and hasn't been taken off. A route's highest saddle includes the making of any vacancy, and so is its activation energy in equilibrium, along its easiest direction. Routes and sites that aren't listed aren't compared, and may be lower.", "known_errors": "These solution energies haven't been checked against measurements. Interstitials' barriers in compounds haven't been checked against measurements. In compounds, activation energies were on average 51% off the measured ones, and 9 of 10 were too high. That misses our mark for the values. In tests, a final mesh 1.6 times as dense moved 9 solution energies by 0.03 eV on average (0.9% of their size, and 0.06 eV at most). Cells of twice the size moved 15 solution energies by 0.05 eV on average (1.4% of their size, and 0.19 eV at most). VASP in our DFT code's place moved 9 solution energies by 0.01 eV on average (0.3% of their size, and 0.03 eV at most).", "doubts": ["Some of these results are doubtful; see the notes after them."], "host": {"name": "Ti₅Si₃", "structure": "Mn₅Si₃ type", "space_group": "P6_3/mcm (193)", "r²SCAN lattice constants, Å": [7.444, 7.444, 5.113], "r²SCAN bulk modulus, GPa": 148, "supercell": "144 sites, at least 12.89 Å from their images", "formation energy, eV per atom": {"r²SCAN": -0.81, "PBEsol": -0.84, "RPBE": -0.75, "optB86b-vdW": -0.78}, "r²SCAN chemical potentials, in eV from the pure elements'": {"Ti-rich": {"Ti": 0.0, "Si": -2.17}, "Si-rich": {"Ti": -1.3, "Si": 0.0}}}, "sites": {"on the Ti site": {"solution energy, eV": {"against pure Ti": {"r²SCAN": 0.16, "PBEsol": 0.21, "RPBE": 0.24, "optB86b-vdW": 0.27}, "Ti-rich": {"r²SCAN": 0.16, "PBEsol": 0.21, "RPBE": 0.24, "optB86b-vdW": 0.27}, "Si-rich": {"r²SCAN": -1.14, "PBEsol": -1.13, "RPBE": -0.96, "optB86b-vdW": -0.97}}, "agreement": "r²SCAN, PBEsol, RPBE and optB86b-vdW put its value against pure Ti from 0.16 to 0.27 eV, a spread of 69% of r²SCAN's value.", "in r²SCAN": {"guest's nearest atoms' distances, Å": {"Ti": [2.55, 2.55, 3.13, 3.13, 3.13, 3.13, 3.13, 3.13], "Si": [2.57, 2.57, 2.57, 2.57, 2.57, 2.57]}, "guest's moment, μB": 0.0, "relaxation volume, Å³": -5.7, "those distances in the perfect crystal, Å": {"Ti": [2.56, 2.56, 3.12, 3.12, 3.12, 3.12, 3.12, 3.12], "Si": [2.63, 2.63, 2.63, 2.63, 2.63, 2.63]}, "guest's distance from the site, Å": 0.0, "largest move of a host atom, Å": 0.08, "strain energy of the fixed cell, eV": 0.01, "atoms around the guest (x y z from it, Å)": "Ti 0.00 0.00 2.55; Ti 0.00 0.00 -2.55; Si 0.78 2.14 1.20; Si 2.24 -0.39 -1.20; Si 1.46 -1.75 1.20; Si -0.79 2.14 -1.20; Si -1.46 -1.75 -1.20; Si -2.25 -0.39 1.20; Ti 1.87 2.15 -1.30; Ti 0.92 -2.70 -1.30; Ti 2.80 0.55 1.30; Ti -1.87 2.15 1.30; Ti -0.93 -2.70 1.30; Ti -2.80 0.55 -1.30", "each Wyckoff site's energy over the lowest, with the quicker settings, eV": [["4d", 0.0], ["6g", 0.83]]}}, "on the Si site": {"solution energy, eV": {"against pure Si": {"r²SCAN": 1.81, "PBEsol": 2.03, "RPBE": 1.72, "optB86b-vdW": 1.77}, "Ti-rich": {"r²SCAN": -0.36, "PBEsol": -0.21, "RPBE": -0.29, "optB86b-vdW": -0.3}, "Si-rich": {"r²SCAN": 1.81, "PBEsol": 2.03, "RPBE": 1.72, "optB86b-vdW": 1.77}}, "agreement": "r²SCAN, PBEsol, RPBE and optB86b-vdW put its value against pure Si from 1.72 to 2.03 eV, a spread of 17% of r²SCAN's value.", "in r²SCAN": {"guest's nearest atoms' distances, Å": {"Ti": [2.61, 2.61, 2.61, 2.62, 2.63, 2.63, 2.67, 2.81, 2.81], "Si": [2.82, 2.82]}, "guest's moment, μB": 0.0, "relaxation volume, Å³": 2.9, "those distances in the perfect crystal, Å": {"Ti": [2.56, 2.56, 2.63, 2.63, 2.63, 2.63, 2.66, 2.77, 2.77], "Si": [3.02, 3.02]}, "guest's distance from the site, Å": 0.12, "largest move of a host atom, Å": 0.15, "strain energy of the fixed cell, eV": 0.0, "atoms around the guest (x y z from it, Å)": "Ti 1.54 1.68 -1.28; Ti -2.23 -0.49 -1.28; Ti -2.23 -0.49 1.28; Ti 1.54 1.68 1.28; Ti -0.31 -2.62 0.00; Ti 2.42 -1.04 0.00; Ti -1.34 2.31 0.00; Ti 0.58 -1.01 -2.55; Ti 0.58 -1.01 2.55; Si -0.73 1.27 -2.41; Si -0.73 1.27 2.41"}}, "added, as an interstitial": {"solution energy, eV": {"r²SCAN": 1.8, "PBEsol": 1.81, "RPBE": 1.79, "optB86b-vdW": 1.67}, "agreement": "r²SCAN, PBEsol, RPBE and optB86b-vdW put it from 1.67 to 1.81 eV, a spread of 8% of r²SCAN's value.", "in r²SCAN": {"form": "The guest lies off the sites, 1.86 Å from the nearest.", "guest's nearest atoms' distances, Å": {"Ti": [2.26, 2.26, 2.26], "Si": [2.91, 2.91, 2.91]}, "guest's moment, μB": 0.0, "relaxation volume, Å³": 17.0, "atoms around the guest (x y z from it, Å)": "Ti -1.13 1.96 -0.02; Ti -1.13 -1.96 -0.02; Ti 2.26 0.00 -0.02; Si 1.45 -2.52 -0.01; Si 1.45 2.52 -0.01; Si -2.91 0.00 -0.01; Ti 0.92 -1.59 2.48; Ti 0.92 1.59 2.48; Ti -1.83 0.00 2.48; Ti 0.92 -1.59 -2.51; Ti 0.92 1.59 -2.51; Ti -1.84 0.00 -2.51", "strain energy of the fixed cell, eV": 0.06}}}, "compared": {"Ti-rich": {"lowest of these sites": {"r²SCAN": "Si site", "PBEsol": "Si site", "RPBE": "Si site", "optB86b-vdW": "Si site"}, "each route's highest saddle over the guest on its lowest site, eV": {"as an interstitial": {"r²SCAN": 2.28, "PBEsol": 2.12, "RPBE": 2.15, "optB86b-vdW": 2.04}, "by Ti vacancies": {"r²SCAN": 6.64, "PBEsol": 6.54, "RPBE": 6.04, "optB86b-vdW": 6.34}}, "lowest of these routes": {"r²SCAN": "as an interstitial", "PBEsol": "as an interstitial", "RPBE": "as an interstitial", "optB86b-vdW": "as an interstitial"}}, "Si-rich": {"lowest of these sites": {"r²SCAN": "Ti site", "PBEsol": "Ti site", "RPBE": "Ti site", "optB86b-vdW": "Ti site"}, "each route's highest saddle over the guest on its lowest site, eV": {"as an interstitial": {"r²SCAN": 3.06, "PBEsol": 3.04, "RPBE": 2.82, "optB86b-vdW": 2.71}, "by Ti vacancies": {"r²SCAN": 4.81, "PBEsol": 4.77, "RPBE": 4.32, "optB86b-vdW": 4.53}}, "lowest of these routes": {"r²SCAN": "as an interstitial", "PBEsol": "as an interstitial", "RPBE": "as an interstitial", "optB86b-vdW": "as an interstitial"}}}, "notes_on_the_results": {"doubts": ["With the quicker settings r²SCAN also found a structure 0.24 eV under the lowest interstitial, in which the defect has come apart or disordered the host. It isn't counted.", "The route as an interstitial has doubts, which its own record lists."]}, "run_times": ["r²SCAN relaxation of the perfect supercell, in our DFT code (144 atoms): 132 s on 16 vCPUs (AMD EPYC).", "r²SCAN single points at the full cutoff, on the fine mesh with a search for lower electronic states, and on the coarse mesh, in our DFT code (144 atoms): 2,922 s on 32 vCPUs (AMD EPYC).", "single points in PBEsol, RPBE, optB86b-vdW, in our DFT code (144 atoms): 362 s on 8 vCPUs (AMD EPYC).", "relaxations of a reference crystal or molecule in each functional, in our DFT code, 8 runs (2 to 16 atoms): 11 to 64 s each on 8 vCPUs (AMD EPYC).", "a search for single sites' forms with the learned potential PET-OMat-S 1.0, which only proposes structures, 2 runs (144 atoms): 48 to 121 s each on 4 vCPUs (Intel Xeon).", "r²SCAN relaxations of one site, in our DFT code, 2 runs (144 atoms): 500 to 955 s each on 8 vCPUs (AMD EPYC 9755).", "r²SCAN single points at the full cutoff, on the fine mesh with a search for lower electronic states, and on the coarse mesh, in our DFT code, 6 runs (144 to 145 atoms): 107 to 355 s each on one H100.", "single points in PBEsol, RPBE, optB86b-vdW, in our DFT code, 3 runs (144 to 145 atoms): 13 to 46 s each on one H100.", "a search for forms and paths with the learned potential PET-OMat-S 1.0, which only proposes structures (145 atoms): 1,928 s on 8 vCPUs (AMD EPYC).", "a stretch of the search for the lowest path, which is many r²SCAN relaxations and elastic bands, in our DFT code (145 atoms): 204 s on one H100."]}